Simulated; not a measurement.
{"formula": "La3Ge2Cl", "space_group": "Immm", "property": "optical response and colour of a metal", "method": {"name": "r²SCAN", "program": "dft", "known_error": "In our tests on 21 metals, its reflectance near 633 nm missed the measured one by 4 percentage points in the median, but by 19 to 28 in copper, TiN and AuAl₂, and in an earlier test by 38 in VN."}, "notes": ["The spectrum is that of independent particles, without local fields or spin–orbit coupling. The free electrons' damping isn't calculated, but taken as 0.1 eV. The transitions between bands are smeared by 0.1 eV, and their lifetimes, which would smooth peaks and dips, are left out.", "A reflectance is a flat surface's at normal incidence, and the colour is that of its mirror reflection in daylight. They and ε are means over polarisations. The film is free-standing and has that mean ε, and the sunlight is AM1.5G. The sphere is far smaller than the wavelength, and a value for a range is a mean over photon energy. The dip is the lowest clear local minimum from 390 to 750 nm, and its place is only rough.", "r²SCAN misplaces the f levels of La, so the transitions from or to them are unreliable."], "caution": "Some of these results are doubtful; see the notes after them.", "values": {"unscreened_plasma_energy_of_free_electrons_eV": null, "polarisation_of_plasmon_and_onset": "none, as they are those of the mean ε", "lowest_plasmon_eV": null, "interband_onset_eV": null, "reflectance_percent": {"450 nm": 38, "550 nm": 36, "633 nm": 34, "650 nm": 34}, "permittivity_at_633_nm": {"ε1": 6.3, "ε2": 8.8}, "dip_in_reflectance": {"wavelength_nm": 630, "reflectance_percent": 34}, "interband_ε2": {"0.5 eV": 28, "0.75 eV": 20, "1 eV": 16, "1.25 eV": 13, "1.5 eV": 11, "2 eV": 8.8, "3 eV": 10, "5 eV": 7.5}, "colour_CIELAB": {"L*": 67, "a*": -1, "b*": -3, "C*": 3}, "sunlight_absorbed_by_an_opaque_piece_percent": 61, "daylight_through_a_10_nm_film_percent": 40, "width_of_hyperbolic_range_eV": 0.0, "absorption_of_a_small_sphere_in_water_um2_per_um3": {"400 to 700 nm": 15, "700 to 1350 nm": 7.7}, "mean_interband_ε2_from_800_to_2500_nm": 17}, "structure": {"cell": {"a": 4.399, "b": 6.14, "c": 13.204}, "sites": [["La", "2a", 0, 0, 0], ["La", "4i", 0, 0, 0.3242], ["Ge", "4j", 0.5, 0, 0.1624], ["Cl", "2d", 0.5, 0, 0.5]], "relaxed_in": "r²SCAN", "starting_structure": "a calculated one from the Alexandria database"}, "ground_state": {"method": "r²SCAN", "program": "dft", "energy_above_hull_meV_per_atom": 0, "magnetic_order": "none"}, "notes_on_the_results": {"notes": ["In this method it is a semimetal, whose few free carriers depend on how the Fermi level is smeared. Their plasma energy comes out about 1.1 eV (1.3 along a, 1.1 along b and 0.9 along c), which is too rough to count as a value, and the plasmon gets none either.", "Up to 8 eV, the mean ε₂ of the transitions between bands has a local peak of 7.6 at 5.1 eV. It is already over 1 at 0.3 eV, the lowest energy that is looked at, so no onset is given.", "At 633 nm, depending on the polarisation, it reflects 30% along a, 38% along b and 34% along c, a contrast of 7 points by the unrounded values.", "The absorption of a small sphere of it in water has no strong, clear peak between 0.5 and 5 eV, but rises to 50 μm² per μm³ by 5 eV. The sphere's plasmon needs ε₁ near −3.5 and a small ε₂.", "From 5.84 eV to 6.36 eV, ε₁ is negative for one polarisation and positive for another, and that is the widest of several such stretches. But to count as hyperbolic it has to be larger in size than ε₂ in both, and no such range is 0.05 eV wide. Within that stretch it comes nearest at 6.00 eV, where ε is −2.5 + 5.8i along a, 1.5 + 3.6i along b and −1.1 + 5.9i along c."]}, "run_times": {"this_property": ["r²SCAN single point with independent-particle optics (6 atoms, 320 k-points, 160-point k-mesh for the optics, 120 bands, k·p interpolation between the k-points): 87 s on 4 vCPUs (Intel Xeon)."]}}